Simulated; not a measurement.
{"material": "amorphous MgZrO₃ on 4H-SiC", "family": "amorphous insulators on GaN and silicon carbide", "design": {"channel": "4H-SiC", "host": "Mg", "guest": "Zr", "share": 0.5, "nitrogen": 0}, "what": "one cell of amorphous MgZrO₃", "formula": "Mg22Zr22O66", "method": "Quenched from the melt with the learned potential PET-MAD, which also gave the vibrations, and relaxed with its cell in r²SCAN (our DFT code). The gap with vibrations is from one snapshot, so its difference from the gap at rest is noisy. A gap is at Γ. It passes over one filled level for every 20 anions, and up to as many empty ones that are spread over fewer than ten atoms. The optical permittivity is from r²SCAN in VASP.", "check_against_measurements": {"summary": "Barriers for holes were compared with 18 photoemission values from three groups, mostly of simple oxides on GaN. A change of insulator within one group's values was 0.63 eV off, against 1.03 eV for predicting no change, but among the metal oxides alone it was hardly better than predicting no change. Barriers for electrons failed the same check (1.6 eV off, no better than no change), and oxynitrides, the interface's own dipole and the other properties are unchecked.", "properties": {"barrier for holes": {"bar": "missed, with an error in a change of 0.63 eV, where 0.5 was allowed and predicting no change gives 1.03", "least_change_taken_as_resolved": "0.65 eV"}}, "failed": {"barrier for electrons": "an error in a change of 1.63 eV, against a bar of 0.50 and 1.60 for predicting no change"}}, "caveats": ["The hybrid's gaps of these glasses can miss those of real films by about 2 eV either way. Silica's is 9.9 eV against a measured 8.9 (Afanas'ev and Stesmans, 2000), and MgO's barriers on GaN are 2.3 eV for holes and 0.1 for electrons, against a measured 1.2 and 2.8 (Supardan and colleagues, 2019)."], "caution": "Some of these results are doubtful; see the notes after them.", "quench_ps": 14.4, "partly_crystallised": false, "density_g_cm3": 4.555, "optical_permittivity_zz": 3.936, "gap_ev": {"r2scan": 4.296, "hse06": 5.393, "dielectric_dependent_pbe0": 6.199, "dielectric_dependent_pbe0_with_vibrations": 6.092}, "cations": {"Mg": {"anions_around": 5.091, "median_bond_angstrom": 2.044}, "Zr": {"anions_around": 6.636, "median_bond_angstrom": 2.145}}, "largest_force_left_ev_angstrom": 0.032, "structure_from_learned_potential": {"lattice_angstrom": [[11.017, 0.0, 0.0], [0.0, 11.017, 0.0], [0.0, 0.0, 11.017]], "sites_fractional": [["O", 0.5773, 0.8637, 0.5917], ["Mg", 0.8871, 0.8402, 0.9348], ["O", 0.5325, 0.474, 0.0286], ["O", 0.2781, 0.3811, 0.6829], ["Mg", 0.5982, 0.5914, 0.1736], ["O", 0.0151, 0.533, 0.381], ["Mg", 0.8956, 0.6578, 0.7363], ["O", 0.3043, 0.976, 0.5096], ["O", 0.0243, 0.4191, 0.5909], ["Zr", 0.2214, 0.0123, 0.1291], ["O", 0.0289, 0.481, 0.0886], ["Zr", 0.5963, 0.8147, 0.4033], ["O", 0.7189, 0.6031, 0.7287], ["Zr", 0.3679, 0.5379, 0.732], ["O", 0.1146, 0.7929, 0.5172], ["O", 0.068, 0.6041, 0.7343], ["O", 0.6718, 0.0854, 0.7662], ["Zr", 0.9043, 0.0603, 0.0694], ["Mg", 0.3755, 0.5895, 0.4259], ["O", 0.4743, 0.4632, 0.5654], ["O", 0.5802, 0.8682, 0.8898], ["Mg", 0.7767, 0.3632, 0.3478], ["Mg", 0.251, 0.8368, 0.4121], ["O", 0.309, 0.481, 0.907], ["Zr", 0.1122, 0.2974, 0.0703], ["O", 0.3318, 0.0934, 0.2379], ["O", 0.7623, 0.9168, 0.0533], ["O", 0.435, 0.5603, 0.2443], ["Mg", 0.3696, 0.5672, 0.0561], ["Zr", 0.5905, 0.2376, 0.7102], ["O", 0.6554, 0.6527, 0.4623], ["O", 0.743, 0.1765, 0.0129], ["Zr", 0.5075, 0.1253, 0.2476], ["O", 0.95, 0.6653, 0.9358], ["O", 0.0835, 0.3253, 0.2553], ["Zr", 0.1234, 0.5778, 0.9123], ["O", 0.9179, 0.6812, 0.5551], ["Zr", 0.6476, 0.503, 0.878], ["O", 0.4508, 0.2614, 0.3716], ["Mg", 0.0069, 0.1369, 0.3178], ["O", 0.7554, 0.5021, 0.2325], ["Mg", 0.8123, 0.8583, 0.2206], ["Zr", 0.3565, 0.3131, 0.5162], ["O", 0.7896, 0.4641, 0.4884], ["O", 0.9819, 0.2076, 0.9729], ["O", 0.0889, 0.3969, 0.8821], ["O", 0.4232, 0.7733, 0.3822], ["Zr", 0.3794, 0.8154, 0.8892], ["Mg", 0.3201, 0.0843, 0.8517], ["O", 0.0511, 0.0071, 0.4305], ["O", 0.1815, 0.1404, 0.7495], ["O", 0.8179, 0.8163, 0.3942], ["O", 0.0747, 0.1199, 0.1553], ["Mg", 0.647, 0.5167, 0.5757], ["Zr", 0.8621, 0.5694, 0.0797], ["O", 0.8564, 0.0425, 0.2572], ["O", 0.0108, 0.9042, 0.0702], ["O", 0.6834, 0.2341, 0.2729], ["O", 0.2634, 0.6876, 0.8393], ["O", 0.8908, 0.0119, 0.8867], ["O", 0.1968, 0.643, 0.0965], ["O", 0.9009, 0.2454, 0.4185], ["Zr", 0.1085, 0.3202, 0.7167], ["Mg", 0.8294, 0.0132, 0.7197], ["O", 0.9398, 0.2241, 0.7267], ["O", 0.2582, 0.2037, 0.9899], ["Mg", 0.8496, 0.3264, 0.5989], ["Zr", 0.836, 0.6237, 0.3926], ["Mg", 0.0808, 0.7706, 0.1622], ["O", 0.269, 0.4305, 0.3896], ["O", 0.9171, 0.6964, 0.2093], ["O", 0.7032, 0.6461, 0.0072], ["O", 0.2863, 0.6168, 0.5867], ["O", 0.4958, 0.2711, 0.1249], ["O", 0.0162, 0.9726, 0.6714], ["Mg", 0.3475, 0.7331, 0.2184], ["Zr", 0.7519, 0.115, 0.4163], ["Mg", 0.6741, 0.3169, 0.1096], ["Zr", 0.6274, 0.0496, 0.9508], ["O", 0.275, 0.4056, 0.1237], ["O", 0.536, 0.008, 0.102], ["O", 0.486, 0.1703, 0.8863], ["Zr", 0.9472, 0.8757, 0.5211], ["O", 0.2189, 0.8648, 0.2312], ["O", 0.4414, 0.1774, 0.6192], ["O", 0.4378, 0.7388, 0.058], ["O", 0.2155, 0.6568, 0.3438], ["O", 0.8152, 0.8227, 0.7569], ["Mg", 0.3997, 0.3815, 0.2512], ["Mg", 0.4493, 0.9922, 0.606], ["Mg", 0.6069, 0.8141, 0.0642], ["Zr", 0.4061, 0.3244, 0.9698], ["O", 0.811, 0.0045, 0.5448], ["O", 0.6899, 0.2332, 0.5506], ["O", 0.7801, 0.419, 0.9881], ["O", 0.1738, 0.2305, 0.5185], ["O", 0.384, 0.942, 0.7603], ["O", 0.599, 0.0102, 0.3716], ["Mg", 0.8452, 0.2812, 0.8808], ["Mg", 0.0278, 0.0903, 0.8184], ["O", 0.7291, 0.3629, 0.7592], ["O", 0.5036, 0.3945, 0.8072], ["Mg", 0.0564, 0.3507, 0.4306], ["Zr", 0.1611, 0.054, 0.5733], ["Zr", 0.1048, 0.6116, 0.5466], ["Zr", 0.6384, 0.7791, 0.7374], ["O", 0.2778, 0.9482, 0.9694], ["Zr", 0.1564, 0.5125, 0.2468], ["O", 0.6463, 0.7628, 0.2304], ["O", 0.5038, 0.655, 0.7965]]}, "structure_after_r2scan": {"lattice_angstrom": [[10.814, 0.115, 0.025], [0.115, 11.115, 0.064], [0.025, 0.064, 10.913]], "sites_fractional": [["O", 0.5791, 0.8591, 0.592], ["Mg", 0.8903, 0.8601, 0.9088], ["O", 0.5394, 0.471, 0.0415], ["O", 0.2803, 0.3734, 0.6929], ["Mg", 0.5945, 0.5972, 0.1794], ["O", 0.007, 0.5471, 0.373], ["Mg", 0.9033, 0.6446, 0.7377], ["O", 0.3139, 0.9647, 0.5137], ["O", 0.0342, 0.4084, 0.5787], ["Zr", 0.2089, 0.0206, 0.1217], ["O", 0.0306, 0.497, 0.0764], ["Zr", 0.5896, 0.8166, 0.4041], ["O", 0.7262, 0.5964, 0.7273], ["Zr", 0.3694, 0.5312, 0.7361], ["O", 0.116, 0.7798, 0.5459], ["O", 0.074, 0.5791, 0.735], ["O", 0.6485, 0.0873, 0.7471], ["Zr", 0.8906, 0.0695, 0.0791], ["Mg", 0.3808, 0.6114, 0.4161], ["O", 0.4938, 0.4221, 0.589], ["O", 0.5848, 0.8687, 0.8804], ["Mg", 0.847, 0.368, 0.3182], ["Mg", 0.2235, 0.8497, 0.409], ["O", 0.3064, 0.4827, 0.9161], ["Zr", 0.1, 0.3035, 0.074], ["O", 0.3289, 0.0688, 0.2445], ["O", 0.7736, 0.9161, 0.0545], ["O", 0.4285, 0.5565, 0.2477], ["Mg", 0.3739, 0.5685, 0.0614], ["Zr", 0.575, 0.2546, 0.71], ["O", 0.6316, 0.6442, 0.4603], ["O", 0.7352, 0.1861, 0.0165], ["Zr", 0.4991, 0.1122, 0.2394], ["O", 0.9652, 0.6898, 0.9368], ["O", 0.0419, 0.3535, 0.2487], ["Zr", 0.1266, 0.5714, 0.9115], ["O", 0.9181, 0.6669, 0.5582], ["Zr", 0.6491, 0.5037, 0.8797], ["O", 0.4508, 0.2526, 0.3715], ["Mg", 0.002, 0.0942, 0.3418], ["O", 0.7666, 0.5197, 0.2289], ["Mg", 0.8071, 0.859, 0.2319], ["Zr", 0.3557, 0.305, 0.5186], ["O", 0.795, 0.4581, 0.4738], ["O", 0.9786, 0.2022, 0.976], ["O", 0.0886, 0.3859, 0.8879], ["O", 0.4148, 0.7856, 0.3646], ["Zr", 0.3814, 0.8123, 0.8828], ["Mg", 0.324, 0.0834, 0.8619], ["O", 0.0687, 0.978, 0.4521], ["O", 0.1772, 0.1373, 0.7673], ["O", 0.8078, 0.8107, 0.4098], ["O", 0.0642, 0.1309, 0.176], ["Mg", 0.653, 0.5046, 0.571], ["Zr", 0.8606, 0.5888, 0.0749], ["O", 0.8555, 0.0299, 0.261], ["O", 0.0282, 0.944, 0.0189], ["O", 0.7158, 0.2519, 0.2701], ["O", 0.2636, 0.6872, 0.8366], ["O", 0.8442, 0.0331, 0.8751], ["O", 0.2013, 0.6498, 0.0982], ["O", 0.9188, 0.231, 0.4257], ["Zr", 0.1088, 0.3122, 0.7194], ["Mg", 0.8253, 0.0751, 0.6964], ["O", 0.9344, 0.2228, 0.7255], ["O", 0.254, 0.197, 0.0062], ["Mg", 0.86, 0.3266, 0.5849], ["Zr", 0.8294, 0.6244, 0.3922], ["Mg", 0.07, 0.7846, 0.1121], ["O", 0.2492, 0.4166, 0.3894], ["O", 0.9208, 0.7173, 0.1955], ["O", 0.7025, 0.6543, 0.9939], ["O", 0.3005, 0.5963, 0.5792], ["O", 0.4914, 0.269, 0.1331], ["O", 0.0179, 0.968, 0.6945], ["Mg", 0.3288, 0.7474, 0.2069], ["Zr", 0.7439, 0.1331, 0.4154], ["Mg", 0.6691, 0.3281, 0.1127], ["Zr", 0.6446, 0.0504, 0.9325], ["O", 0.2655, 0.4007, 0.1306], ["O", 0.5456, 0.0092, 0.092], ["O", 0.4831, 0.1759, 0.8877], ["Zr", 0.9409, 0.863, 0.5545], ["O", 0.1878, 0.8695, 0.2206], ["O", 0.4349, 0.1717, 0.6208], ["O", 0.4417, 0.7368, 0.0565], ["O", 0.2107, 0.6576, 0.3539], ["O", 0.8297, 0.8142, 0.737], ["Mg", 0.3956, 0.3794, 0.2574], ["Mg", 0.4598, 0.9945, 0.6125], ["Mg", 0.6077, 0.8223, 0.0625], ["Zr", 0.4009, 0.3216, 0.9792], ["O", 0.8253, 0.0127, 0.5327], ["O", 0.6972, 0.2341, 0.5603], ["O", 0.7897, 0.4285, 0.9884], ["O", 0.1818, 0.211, 0.5303], ["O", 0.3675, 0.9446, 0.7565], ["O", 0.6003, 0.0136, 0.3703], ["Mg", 0.8448, 0.2866, 0.8834], ["Mg", 0.0226, 0.0769, 0.8408], ["O", 0.7246, 0.3634, 0.7641], ["O", 0.4996, 0.3983, 0.8239], ["Mg", 0.0828, 0.3265, 0.4259], ["Zr", 0.1751, 0.036, 0.5981], ["Zr", 0.1083, 0.6012, 0.5354], ["Zr", 0.6477, 0.772, 0.7341], ["O", 0.2912, 0.9433, 0.9786], ["Zr", 0.1479, 0.5236, 0.2441], ["O", 0.648, 0.7644, 0.2304], ["O", 0.5062, 0.6524, 0.7928]]}, "notes_on_the_results": {"known_limit": "Against 12 measured cases on GaN and SiC, ten of this method's conduction edges were within about 0.8 eV, as often high as low. MgO's was about 3 eV too low, and that of an oxide of Al and Ti 1.5 eV too high. So a change in the barrier for electrons between insulators was no better than predicting none. "}, "run_times": ["r²SCAN and HSE06 on the channel's crystal in our DFT code (8 atoms): 8 s on 16 vCPUs (Intel Xeon).", "melt, quench and vibrations of the glass with PET-MAD, 6 runs (110 atoms): 1,913 to 2,056 s each on 4 vCPUs (AMD EPYC).", "r²SCAN relaxation of the glass in our DFT code, 6 runs (110 atoms): 125 to 583 s each on 16 vCPUs (AMD EPYC).", "levels of the glass in our DFT code, once with HSE06 and twice with dielectric-dependent PBE0, 6 runs (110 atoms): 225 to 669 s each on 16 vCPUs (AMD EPYC).", "melt and quench of the insulator on the channel with PET-MAD, 10 runs (285 atoms): 1,089 to 1,690 s each on 16 vCPUs (AMD EPYC, Intel Xeon).", "r²SCAN relaxation of the stack in our DFT code, 10 runs (381 atoms): 170 to 395 s each on 16 vCPUs (AMD EPYC, Intel Xeon)."]}